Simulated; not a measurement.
{"formula": "CuZnF6", "space_group": "P-31c", "property": "orbital make-up of the electronic states", "method": {"name": "r²SCAN, with Löwdin's projections of the states", "program": "our DFT code", "known_error": "In our tests on 61 crystals, our DFT code and VASP agreed within 0.05 eV on a centre and 1 point on a share nine times in ten, but another choice of orbitals often changes a share by 10 to 60% of itself, and typically moves a centre by 0.1 eV, or by 0.3 for an early metal's d and 0.7 for a metal's p."}, "notes": ["Our DFT code projects the states on free atoms' orbitals, made orthogonal by Löwdin's method, and our own script averages over energy, so counts and shares are approximate.", "A shell's centre is the mean energy of the middle 80% of its filled states, over all its element's atoms, and its marks are the means around their 10% and 90% points. Its count includes its share of the bonds, so a formally empty shell has one too.", "What a shell has below the lowest energy that is counted, as in the 2s bands of N, O and F, is left out, so its count can be short.", "In our tests against measurement (in arXiv:1505.05245 and arXiv:2007.11150), r²SCAN put the d states of Zn and Cd 1.6 to 3.2 eV too high.", "Energies are from the Fermi level, and states are counted down to −12 eV, or −17 for Zn 3d. A shell may have gaps between its marks, so its centre is a mean and needn't be a level. Weight in a distant band can pull a mark far out, and the centre too.", "Densities of states are of both spins, and are converged to about 5%, except beside narrow peaks and in dips. Those at the Fermi level are averaged over about 0.1 eV, so beside a steep edge they take in its tail.", "The rest of the states lies in shells that aren't named, such as most elements' outer s, or in no orbital, as between the atoms. Most metals' empty p shells aren't projected on, so their neighbours' counts and shares take in part of that weight.", "The remaining notes are on the crystal's structure and ground state.", "Without a U, r²SCAN can turn an insulating oxide or halide with moments into a metal.", "r²SCAN can give a metal moments that are too large, or that the real one lacks, and can choose the wrong order."], "caution": "The crystal's structure or ground state is in some doubt; see the notes after the results.", "structure": {"cell": {"a": 4.795, "c": 8.943}, "sites": [["Cu", "2b", 0, 0, 0], ["Zn", "2c", "1/3", "2/3", 0.25], ["F", "12i", 0.0215, 0.3232, 0.1195]], "relaxed_in": "r²SCAN", "starting_structure": "a calculated one from the Alexandria database"}, "values": {"filled_shells": {"Cu 3d": {"electrons_per_atom": 8.6, "centre_eV": -3.95, "lower_mark_eV": -5.9, "upper_mark_eV": -1.2}, "Zn 3d": {"electrons_per_atom": 9.8, "centre_eV": -4.06, "lower_mark_eV": -5.5, "upper_mark_eV": -1.6}, "F 2p": {"electrons_per_atom": 5.6, "centre_eV": -2.37, "lower_mark_eV": -5.3, "upper_mark_eV": -0.8}}, "states_at_the_fermi_level_per_eV_per_atom": 0.26, "mean_states_per_eV_per_atom_in_ranges_from_the_fermi_level": {"−1.5 to 0 eV": 1.24, "−0.3 to 0 eV": 0.25, "0 to 0.3 eV": 0.3, "0 to 1.5 eV": 0.24}, "shares_at_the_fermi_level_percent": {"F 2p": 66, "Cu 3d": 22, "Zn 3d": 11, "the rest": 2}, "states_at_the_fermi_level_per_eV_per_atom_of_its_element": {"Cu 3d": 0.45, "Zn 3d": 0.23, "F 2p": 0.23}}, "ground_state": {"method": "r²SCAN", "program": "our DFT code", "energy_above_hull_meV_per_atom": 45, "magnetic_order": "ferromagnetic"}, "notes_on_the_results": {"notes": ["Within 1.5 eV of the Fermi level the density of states, per eV and atom and averaged over about 0.1 eV, is highest (2.42) at −0.85 eV. It stays above half of that from −2.12 to −0.63 eV, which reaches beyond those 1.5 eV. Unaveraged, it is under 0.002, as in a gap or a very light band, from about +0.47 to +0.92 eV.", "The remaining notes are on the crystal's structure and ground state.", "Another structure of this formula, one from Alexandria in space group R-3, lies 11 meV per atom below the crystal.", "The Cu ions lie on a symmetry axis and, by a rough count from the net moment, may have their d level partly filled. Uniform strains that split it led to no clearly lower state, but no run started from a Jahn–Teller distortion that alternates from ion to ion. So r²SCAN could have missed a gap that needs such a distortion, or an order of the orbitals or charges."]}, "run_times": {"this_property": ["Our DFT code, r²SCAN single point with density of states (16 atoms, 324 k-points, 2,048-point k-mesh for the density of states, spin-polarised): 50 s on 16 vCPUs (AMD EPYC)."]}}